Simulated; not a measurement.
{"formula": "RhSb3", "space_group": "Im-3", "property": "the elastic constants, and the bulk, shear and Young's moduli", "method": {"name": "small strains, starting from the crystal as relaxed in revPBE", "program": "our DFT code", "run_in": "revPBE", "as_run": ["Our DFT code strained the relaxed crystal, in revPBE."], "in_general": "The cell is strained slightly along each independent direction, its atoms are relaxed, and the elastic constants are read from the stresses, in the ground state's own method and magnetic order. The moduli are Hill's means for a dense polycrystal at 0 K. They say how a perfect crystal gives at first, and nothing of when it yields or breaks. Our DFT code, VASP or ABINIT gives the forces and stresses, and our own scripts fit the constants to them. Outside our DFT code they also relax the atoms, and they correct VASP's stress for its cutoff."}, "notes": ["Our DFT code strained the relaxed crystal, in revPBE."], "structure": {"cell": {"a": 9.421}, "sites": [["Rh", "8c", 0.25, 0.25, 0.25], ["Sb", "24g", 0, 0.1548, 0.34]], "relaxed_in": "revPBE", "starting_structure": "a measured one from the Crystallography Open Database"}, "values": {"bulk_modulus_in_GPa": 84, "shear_modulus_in_GPa": 50, "Young's_modulus_in_GPa": 126}, "notes_on_the_results": {"notes": ["Elastic constants in GPa (atoms relaxed under strains of about 2%): C₁₁ = 165, C₁₂ = 43.4, C₄₄ = 44.5.", "A polycrystal, by Hill's mean: bulk modulus 83.8 GPa, shear modulus 50.4 GPa, Young's modulus 126 GPa, Poisson's ratio 0.25."]}, "run_times": {"this_calculation": ["Our DFT code, revPBE relaxation in a fixed cell for the elastic constants, 2 runs (16 atoms, 9×9×9 k-mesh, 5 steps): 2.4 to 6.5 min each on 16 vCPUs."]}}